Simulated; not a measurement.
{"formula": "Sr4P2Se", "space_group": "Fd-3m", "property": "pair of antisites", "of": {"defect": "P and Se on each other's sites", "charge": 0}, "method": {"name": "r²SCAN+rVV10 supercell, relaxed in a fixed cell", "program": "dft", "known_error": "It wasn't checked against measurement; in our tests larger cells changed it by up to 0.52 eV, and may change it by more where the two atoms aren't neighbours or leave their sites."}, "notes": ["Two nearby atoms of unlike elements, from among P and Se, were exchanged in a supercell of 70 atoms that repeats every 12.7 Å, and all atoms were relaxed in the fixed cell.", "Only the neutral defect was calculated, though in a crystal with a gap a charged one may cost less.", "The remaining notes are on the crystal's structure and ground state.", "The gap in r²SCAN+rVV10 is typically 20 to 30% too narrow, by our tests."], "caution": "Some of these results are doubtful; see the notes after them.", "values": {"energy_to_exchange_two_nearby_atoms_eV": 0.57}, "structure": {"origin_choice": 2, "cell": {"a": 12.725}, "sites": [["Sr", "32e", 0.2363, 0.2363, 0.2363], ["P", "16c", 0, 0, 0], ["Se", "8b", 0.375, 0.375, 0.375]], "relaxed_in": "r²SCAN+rVV10", "starting_structure": "a calculated one from the Alexandria database"}, "ground_state": {"method": "r²SCAN+rVV10", "program": "dft", "energy_above_hull_meV_per_atom": 95, "magnetic_order": "none"}, "notes_on_the_results": {"notes": ["The pair is P–Se (5.28 Å), whose exchange takes 0.57 eV.", "The mean distance to the atoms that were nearest to each site goes from 3.02 to 3.12 Å with Se on P's site (6 Sr) and from 3.06 to 2.96 Å with P on Se's site (4 Sr).", "The crystal's gap in r²SCAN+rVV10 is 1.39 eV, and the swap leaves no level deep in it, and no free electrons or holes. Its filled levels lie up to about 0.2 eV above the valence band.", "A learned potential (PET-OMat) gave DFT its first guess, and found no other low minimum by pushing the atoms around this pair, leaving aside any in which it goes back. The relaxation kept any symmetry that the pair has, which may be all that stops its atoms from going back."]}, "run_times": {"this_property": ["The learned potential PET-OMat, relaxations of a supercell with an antisite pair (70 atoms, 1 defect position): 26 s on 16 vCPUs (Intel Xeon).", "r²SCAN+rVV10 relaxation in a fixed cell, 2 runs (70 atoms, 3 k-points, 4 steps): 29 to 30 s each on 16 vCPUs (AMD EPYC).", "r²SCAN+rVV10 single point, 3 runs (70 atoms): from 42 s (3 k-points, spin-polarised) to 2.3 min (3×3×3 k-mesh) on 16 vCPUs (AMD EPYC), summing to 3.8 min.", "r²SCAN+rVV10 single point, 2 runs (14 atoms): 6 s (15 k-points) and 14 s (135 k-points) on 4 vCPUs (AMD EPYC).", "Together these used 85 vCPU-minutes.", "Its runs, timed or not, include those on the perfect crystal."]}}